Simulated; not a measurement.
{"formula": "Ag2ZnP2S6", "space_group": "C2/c", "property": "refractive index and optical absorption", "method": {"name": "r²SCAN+rVV10 by independent particles, moved to HSE06's gap, without excitons, local fields, phonons or spin–orbit coupling", "program": "dft", "known_error": "In our tests on 54 crystals with direct gaps over 1.2 eV, it missed the refractive index measured below the gap by 3% on average, while Abbe numbers were about a quarter too high, and absorption near the edge was often only half the measured."}, "notes": ["Local fields would lower the index and the absorption most for light polarised perpendicular to its layers. In our tests on four layered semiconductors, that index less the one within the layers was 0.2 to 0.6 too high, so a large birefringence may be half the real one, and a small one many times too small or of the wrong sign.", "The onsets share the error of HSE06's gap. In our tests on 80 compounds of Cu or Ag, HSE06 missed the measured gap by 0.35 eV on average, and was usually too narrow.", "The remaining notes are on the crystal's structure and ground state.", "r²SCAN+rVV10 puts Cu's and Ag's filled d levels too high, so such a compound's gap is typically 0.6 to 1.1 eV too narrow, and can close."], "structure": {"cell": {"a": 6.319, "b": 10.851, "c": 26.334, "beta": 97.25}, "sites": [["Ag", "8f", 0.1085, 0.0913, 0.0592], ["Ag", "8f", 0.1136, 0.1172, 0.1745], ["Zn", "8f", 0.0944, 0.4472, 0.131], ["P", "8f", 0.1148, 0.2367, 0.5813], ["P", "8f", 0.1258, 0.2202, 0.6666], ["S", "8f", 0.0062, 0.4111, 0.5622], ["S", "8f", 0.0791, 0.2891, 0.4332], ["S", "8f", 0.0927, 0.1065, 0.9478], ["S", "8f", 0.1776, 0.4247, 0.3111], ["S", "8f", 0.1743, 0.1892, 0.8148], ["S", "8f", 0.2577, 0.1168, 0.3039]], "relaxed_in": "r²SCAN+rVV10", "starting_structure": "a calculated one from the Materials Project"}, "values": {"refractive_index_at_long_wavelengths": 2.53, "electronic_permittivity": 6.41, "refractive_index_at_589_nm": 2.67, "refractive_index_at_589_nm_by_polarisation": {"nearly perpendicular to the ab plane": 2.42, "at 3° from a": 2.78, "along b": 2.81}, "birefringence_at_long_wavelengths": 0.325, "birefringence_at_589_nm": 0.385, "abbe_number": 14, "onset_of_direct_absorption_at_1_per_μm_eV": 3.57, "onset_above_band_gap_eV": 0.59, "onset_of_direct_absorption_at_10_per_μm_eV": 3.89, "direct_absorption_at_589_nm_per_μm": 0, "efficiency_of_an_ideal_solar_cell_0.5_μm_thick_by_direct_absorption_percent": 1.3}, "ground_state": {"method": "r²SCAN+rVV10", "program": "dft", "energy_above_hull_meV_per_atom": 0, "magnetic_order": "none"}, "notes_on_the_results": {"notes": ["Every transition is moved up by 0.70 eV, which makes the least direct gap 2.98 eV, as in HSE06. That is also its band gap.", "The transition across r²SCAN+rVV10's least direct gap, at Γ, is forbidden or nearly so: its Kane energy 2|p|²/m is under 0.01 eV. The first transition at that point whose mean Kane energy is 1 eV or more lies 0.60 eV higher.", "Direct absorption that is under 1 per μm, but can still matter in a thick piece, begins at the least direct gap of 2.98 eV.", "Some polarisation reaches 1 per μm at 3.54 eV, and at 3.67 eV all of them do, a spread of 0.13 eV. The first polarisation lies perpendicular to the bc plane and the last perpendicular to the ab plane, 82° apart.", "Up to 10 eV, the mean ε₂, smoothed by 0.1 eV, has a peak of 12 at 5.2 eV.", "Sunlight (AM1.5G) offers 2.0 mA/cm² above the band gap of 2.98 eV, of which a film 500 nm thick on a mirror, with no reflection at its front, absorbs 0.5. With only the radiative loss of a perfect absorber with that gap, a film's efficiency would be 1.3%."]}, "run_times": {"this_property": ["HSE06 single point with band energies (44 atoms, 15 k-points, bands at 6 k-points): 64 s on 32 vCPUs (AMD EPYC).", "r²SCAN+rVV10 single point with independent-particle optics (44 atoms, 21 k-points, 363 bands, k·p interpolation between the k-points): 59 s on 16 vCPUs (AMD EPYC).", "r²SCAN+rVV10 single point with independent-particle optics (44 atoms, 21 k-points, 1 k-point for the optics, 70 empty bands): 52 s on 16 vCPUs (AMD EPYC).", "Together these used 64 vCPU-minutes."]}}